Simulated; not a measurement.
{"material": "amorphous Ge₂₅Te₃₈Se₃₇", "family": "selector and phase-change alloys", "design": {"base": "Te", "second": "Ge", "second_percent": 25, "third": "Se", "third_percent": 37, "fourth": null, "fourth_percent": 0}, "nominal_atomic_percent": {"Ge": 25.0, "Se": 37.0, "Te": 38.0}, "method": "One cell of this glass, which learned potentials quenched from the melt and DFT then relaxed. One cell's values scatter about the glass's. The melts were cooled under a load, which was chosen to bring six trial glasses near their measured densities. So fast a quench leaves more disorder than a real glass has, and the composition may really crystallise or unmix. VASP then calculated the cells in r²SCAN+rVV10 at one k-point, without spin. A cell counts as relaxed if no force is over 0.15 eV/Å. A learned potential proposes how the ions follow a strain or a field, and directions in which it slides are pinned. That can leave one cell's modulus a fifth too high. The moduli are Voigt's averages, an upper bound. Neighbours are counted within 0.4 Å of the sum of their covalent radii but not across four-membered rings, and their means are over the atoms. The mean bond length averages each kind of bond's median. The formation energy is from the elements' crystals and molecules, whose runs had their own cutoff and k-meshes, with no correction. The electrons' responses are plain r²SCAN's. The spectrum is of independent electrons on a finer mesh, with the empty bands raised by HSE06's shift. Tauc's line is fitted where α is 100,000 to 400,000 per cm. The index is at 1550 nm, from that spectrum alone. The index leaves out the defects' absorption, below the Tauc gap or under 0.25 eV in r²SCAN. A nearly gapless cell's index can be a fifth from the others'.", "check_against_measurements": {"summary": "Against measurements on chalcogenide films and glasses, this method's mean error, and its root-mean-square error in a change, were: density 3% low and 4% (32 cases, and 1 with no value); Young's modulus 14% low and 20% (32 cases); index 7% high and 11% (18 cases); dielectric constant κ 4% high and 24% (8 cases, and 2 with no value); Tauc gap 22% low and 29% (27 cases). Over amorphous materials of all sorts, they were 1% high and 2% for 50 bond lengths, and 1% high and 13% for 53 coordination numbers. Between like materials the Tauc gap did no better than predicting no change. There were too few cases to judge dielectric constant κ. No formation energy or thermal conductivity was compared.", "properties": {"density": {"bar": "met", "least_change_taken_as_resolved": "10%"}, "Young's modulus": {"bar": "missed, with an error in a change of 20%, against a bar of 13% and 44% for predicting no change", "least_change_taken_as_resolved": "22%"}, "refractive index": {"bar": "missed, with an error in a change of 11%, against a bar of 3.5% and 22% for predicting no change", "least_change_taken_as_resolved": "13%"}, "mean bond length": {"bar": "missed, with an error in a change of 2.7% among films, against a bar of 2% and 22% for predicting no change", "least_change_taken_as_resolved": "4%"}, "mean coordination number": {"bar": "missed, with an error in a change of 13% (15% among films), against a bar of 10% and 69% for predicting no change", "least_change_taken_as_resolved": "17%"}}, "failed": {"Tauc gap, between like materials": "an error in a change of 29%, against a bar of 9% and 24% for predicting no change"}}, "atoms_in_the_cell": {"Ge": 25, "Se": 37, "Te": 38}, "density_g_per_cm3": 4.812, "youngs_modulus_gpa": 18.652, "mean_coordination": 2.56, "mean_bond_length_angstrom": 2.522, "formation_energy_ev_per_atom": -0.074, "refractive_index": 3.189, "tauc_gap_ev": 0.973, "bulk_modulus_gpa": 13.629, "shear_modulus_gpa": 7.332, "hse06_gap_between_levels_at_gamma_ev": 0.932, "failures": ["It gave no response to a field. The electrons didn't reach self-consistency."], "structure_from_the_learned_potential": {"cubic_cell_side_angstrom": 14.808, "positions_angstrom": {"Ge": [[5.161, 0.171, 7.606], [10.292, 10.374, 0.495], [4.999, 7.242, 14.684], [2.581, 12.955, 9.015], [9.665, 12.753, 5.813], [6.28, 6.018, 7.838], [3.432, 12.774, 5.217], [0.689, 2.027, 13.904], [7.988, 7.766, 1.653], [12.574, 9.305, 12.724], [11.311, 10.19, 6.281], [7.899, 9.672, 5.694], [6.059, 13.409, 10.793], [2.472, 9.908, 14.071], [13.129, 6.897, 9.883], [6.895, 0.487, 13.93], [1.264, 13.608, 0.199], [9.624, 13.06, 12.902], [13.887, 2.76, 4.388], [14.23, 10.685, 0.958], [4.827, 13.94, 1.841], [6.218, 7.074, 3.242], [0.552, 6.993, 12.755], [3.906, 1.487, 4.455], [11.309, 1.017, 6.485]], "Se": [[5.84, 8.706, 4.953], [2.177, 14.742, 4.838], [13.69, 11.255, 13.526], [13.358, 9.344, 6.969], [4.429, 11.814, 10.055], [9.162, 0.236, 5.759], [9.913, 8.43, 5.409], [0.339, 5.88, 10.662], [1.258, 9.133, 1.136], [2.761, 12.226, 13.741], [7.293, 6.776, 14.451], [7.139, 14.542, 8.929], [1.748, 8.91, 12.038], [14.373, 14.661, 13.789], [8.16, 10.097, 1.502], [0.149, 12.641, 2.078], [3.123, 0.436, 8.7], [10.217, 9.295, 13.199], [11.625, 13.137, 11.613], [4.827, 9.566, 14.242], [5.501, 13.084, 6.306], [11.717, 12.064, 4.85], [5.815, 0.686, 3.339], [13.288, 7.354, 13.84], [12.802, 0.687, 4.649], [10.086, 6.73, 2.06], [0.67, 3.44, 6.049], [5.142, 2.257, 6.386], [6.821, 13.436, 0.622], [6.832, 2.696, 0.058], [9.066, 0.542, 12.922], [10.347, 12.723, 0.334], [7.461, 9.997, 8.023], [4.134, 6.922, 2.087], [4.734, 4.863, 9.355], [0.564, 2.213, 2.602], [7.957, 11.741, 4.536]], "Te": [[12.19, 9.579, 2.102], [9.937, 11.492, 8.12], [5.661, 8.52, 10.858], [1.746, 5.351, 14.379], [7.752, 11.624, 11.777], [9.165, 2.766, 1.178], [7.852, 6.976, 10.067], [14.307, 7.929, 4.117], [12.466, 14.179, 8.116], [8.852, 4.374, 4.96], [10.618, 0.11, 10.048], [10.209, 5.027, 0.133], [4.118, 11.675, 2.944], [14.765, 0.938, 10.003], [1.885, 11.528, 6.915], [3.305, 4.852, 7.288], [12.172, 4.562, 3.717], [13.274, 3.476, 14.175], [4.886, 0.371, 12.298], [2.978, 0.676, 0.737], [14.216, 5.826, 2.331], [2.109, 7.971, 5.039], [7.426, 2.506, 10.321], [4.12, 5.465, 13.015], [5.041, 8.674, 8.174], [12.876, 9.477, 10.154], [1.878, 7.238, 7.677], [7.572, 4.822, 11.838], [13.151, 6.521, 7.312], [6.419, 4.574, 3.752], [0.569, 13.135, 10.668], [13.953, 3.708, 8.07], [8.06, 3.451, 7.662], [2.617, 3.542, 3.359], [1.739, 2.405, 11.523], [11.045, 5.77, 11.024], [12.018, 3.302, 11.697], [10.914, 3.336, 7.679]]}}, "structure_relaxed_by_dft": {"cubic_cell_side_angstrom": 14.9, "positions_angstrom": {"Ge": [[5.22, 0.144, 7.581], [10.415, 10.432, 0.572], [5.008, 7.323, 14.712], [2.689, 13.009, 9.003], [9.678, 13.012, 5.668], [6.366, 5.82, 7.985], [3.493, 12.858, 5.157], [0.674, 1.917, 13.88], [8.094, 7.742, 1.539], [12.659, 9.313, 12.87], [11.485, 10.432, 6.383], [8.137, 9.824, 5.487], [6.142, 13.53, 10.76], [2.466, 10.006, 14.149], [13.225, 6.949, 10.027], [6.831, 0.446, 14.005], [1.253, 13.716, 0.1], [9.65, 13.075, 13.026], [14.003, 2.899, 4.511], [14.338, 10.786, 0.959], [4.685, 14.026, 1.729], [6.327, 7.138, 3.133], [0.533, 7.015, 12.939], [3.919, 1.475, 4.4], [11.274, 1.093, 6.532]], "Se": [[6.169, 8.59, 5.037], [2.207, 14.836, 4.869], [13.74, 11.309, 13.628], [13.472, 9.579, 7.171], [4.605, 11.879, 9.955], [9.189, 0.41, 5.535], [10.219, 8.683, 5.338], [0.306, 5.878, 10.849], [1.285, 9.238, 1.143], [2.801, 12.325, 13.81], [7.311, 6.86, 14.404], [7.232, 14.672, 8.863], [1.72, 8.917, 12.156], [14.41, 14.69, 13.77], [8.272, 10.082, 1.537], [0.181, 12.772, 2.026], [3.206, 0.411, 8.744], [10.31, 9.336, 13.382], [11.616, 13.265, 11.709], [4.82, 9.645, 14.26], [5.562, 13.165, 6.256], [11.884, 12.375, 5.019], [5.782, 0.642, 3.251], [13.361, 7.37, 14.025], [13.011, 0.793, 4.924], [10.142, 6.642, 1.952], [0.715, 3.547, 6.148], [5.213, 2.236, 6.336], [6.775, 13.511, 0.612], [6.671, 2.664, 0.004], [9.089, 0.485, 13.16], [10.385, 12.777, 0.369], [7.775, 10.204, 7.809], [4.187, 7.036, 2.046], [4.941, 4.617, 9.577], [0.516, 2.292, 2.675], [8.091, 11.917, 4.339]], "Te": [[12.325, 9.76, 2.227], [9.793, 11.813, 8.112], [5.646, 8.387, 10.778], [1.735, 5.365, 14.552], [7.738, 11.716, 11.845], [8.924, 2.731, 1.27], [7.973, 6.958, 10.096], [14.793, 8.124, 4.312], [12.054, 14.17, 8.269], [8.77, 4.513, 4.971], [10.42, 0.28, 10.357], [10.187, 4.827, 0.127], [4.153, 11.699, 2.939], [14.777, 0.751, 10.035], [1.911, 11.669, 6.855], [3.482, 4.537, 7.53], [12.33, 4.765, 3.897], [13.365, 3.333, 14.387], [4.905, 0.346, 12.262], [2.879, 0.818, 0.568], [14.331, 6.069, 2.529], [2.437, 7.766, 5.258], [7.683, 2.444, 10.413], [4.068, 5.483, 13.143], [4.404, 8.752, 8.396], [12.926, 9.52, 10.285], [2.072, 7.083, 7.973], [7.589, 4.8, 11.869], [13.43, 6.571, 7.451], [6.363, 4.64, 3.69], [0.715, 13.13, 10.7], [14.007, 3.775, 8.143], [8.031, 3.497, 7.63], [2.607, 3.56, 3.421], [1.583, 2.376, 11.433], [11.168, 5.805, 11.177], [11.995, 3.281, 11.968], [10.943, 3.428, 7.688]]}}, "run_times": ["melt and quench on a learned NEP in LAMMPS, and an anneal on PET-MAD-S 1.6, 6 runs (100 atoms): 906 to 1,123 s each on 4 vCPUs (AMD EPYC).", "r²SCAN+rVV10 relaxation in VASP, 6 runs (100 atoms): 674 to 3,241 s each on 16 vCPUs (AMD EPYC, Intel Xeon).", "r²SCAN response to a field in VASP, 2 runs (100 atoms): 2,198 to 3,777 s each on 16 vCPUs (AMD EPYC, Intel Xeon).", "r²SCAN+rVV10 force constants in VASP, 2 runs (100 atoms): 802 to 877 s each on 16 vCPUs (AMD EPYC, Intel Xeon).", "r²SCAN+rVV10 elastic constants in VASP, 6 runs (100 atoms): 788 to 1,687 s each on 16 vCPUs (AMD EPYC, Intel Xeon).", "HSE06 levels in VASP, 4 runs (100 atoms): 249 to 270 s each on 16 vCPUs (AMD EPYC, Intel Xeon).", "r²SCAN optical spectrum in VASP, 4 runs (100 atoms): 708 to 762 s each on 16 vCPUs (AMD EPYC, Intel Xeon).", "r²SCAN response to a field in VASP, with no result, 2 runs: 8,082 to 12,238 s each on 16 vCPUs (AMD EPYC)."]}